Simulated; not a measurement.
{"formula": "Y3Al5O12", "space_group": "Ia-3d", "property": "sound speeds, the Debye temperature, and rough estimates of the thermal conductivity", "method": {"name": "Christoffel's equation for sound, starting from the crystal as relaxed in PBE", "program": "dft", "run_in": "PBE", "by_quantity": ["Debye temperature, longitudinal speed of sound, transverse speed of sound: PBE, from the elastic constants"], "in_general": "The elastic constants, from strained cells in the ground state's own method, give the speeds and the Debye temperature. Cahill's model gives the conductivity of a glass, and Slack's formula a rough one for the crystal, with no scattering calculated and the anharmonicity guessed from Poisson's ratio. In our test on 51 measured crystals, with r²SCAN's elastic constants, Slack's was typically off by a factor of 2.6, either way. The ground state's own program gives the stresses. Our own scripts fit the elastic constants to them, and apply the published formulas."}, "values": {"longitudinal_sound_speed_of_a_polycrystal_in_km/s": 8.28, "shear_sound_speed_of_a_polycrystal_in_km/s": 4.8, "Debye_mean_of_the_sound_speeds_in_km/s": 5.33, "highest_sound_speed_in_any_direction_in_km/s": 8.33, "lowest_sound_speed_in_any_direction_in_km/s": 4.72, "acoustic_impedance_of_a_polycrystal_in_MRayl": 36.8, "Debye_temperature_from_the_elastic_constants_in_K": 711, "least_lattice_thermal_conductivity_at_300_K_by_Cahill's_model_in_W/(m_K)": 1.47, "lattice_thermal_conductivity_at_300_K_by_Slack's_formula_in_W/(m_K)": 6.2}, "structure": {"cell": {"a": 12.109}, "sites": [["Y", "24c", 0.125, 0, 0.25], ["Al", "16a", 0, 0, 0], ["Al", "24d", 0.375, 0, 0.25], ["O", "96h", 0.0302, 0.0504, 0.6492]], "relaxed_in": "PBE", "starting_structure": "a measured one from the Crystallography Open Database"}, "notes_on_the_results": {"notes": ["Sound, from the elastic constants by the DFT code's PBE: in a polycrystal 8.28 km/s lengthwise and 4.80 in shear, from a bulk modulus of 168 GPa, a shear modulus of 102 GPa and a density of 4.44 g/cm³. Its acoustic impedance is 36.8 MRayl.", "The three waves' speeds in km/s are 8.22, 4.85 and 4.85 along a. Over all directions they range from 4.72 to 8.33.", "Debye temperature: 711 K, from a mean speed of 5.33 km/s, which is over the single crystal's directions and weights the slowest waves most.", "Cahill's model gives 1.47 W/(m K) at 300 K for the conductivity that its lattice would have as a glass, which is roughly the least that it could have.", "Slack's formula gives 6.2 W/(m K) at 300 K, for 80 atoms in the primitive cell and a Grüneisen parameter of 1.49, which is only guessed from Poisson's ratio, 0.25. No scattering of phonons was calculated."]}, "run_times": {"this_calculation": ["PBE relaxation in a fixed cell for the elastic constants, 2 runs (80 atoms, 3×3×3 k-mesh, 5 steps): 21 to 23 s each on 16 vCPUs (AMD EPYC)."]}}